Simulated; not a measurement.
{"material": "amorphous Al₀.₉Ta₀.₁O₁.₆ on InP", "family": "amorphous insulators on silicon, germanium and other cubic channels", "design": {"channel": "InP", "host": "Al", "guest": "Ta", "share": 0.1, "nitrogen": 0}, "what": "one periodic stack of amorphous Al₀.₉Ta₀.₁O₁.₆ and InP(001), with two interfaces", "formula": "Al58In48Ta6O114P40", "method": "A stack is periodic, with two abrupt interfaces on InP(001), and has no native oxide, interlayer, hydrogen or fixed charge. Both of the channel's faces end in In. The insulator has just enough extra anions to take the electrons of the faces' cut bonds. The insulator was melted and quenched between the faces by the learned potential PET-MAD, with every mass set to 25 u, under restraints that keep the channel whole, its back bonds free of anions, the anions apart and the film unpolarised. Then r²SCAN relaxed it for up to about eight steps at one k-point, with the channel's inner planes held, and lined up the two sides by the potentials at their atoms. The insulator's edges are medians over 6 cells of the glass alone, which PET-MAD quenched and r²SCAN relaxed. They are from PBE0 with 1/ε∞ of exact exchange, in one snapshot of PET-MAD's zero-point and 300 K vibrations. The channel's edges are HSE06's at r²SCAN's lattice, with the valence edge raised as spin–orbit coupling raises r²SCAN's. The code is our DFT code, but for the channel's lattice and spin–orbit shift and the glass's ε∞, which are VASP's.", "check_against_measurements": {"summary": "This method failed its check, against internal photoemission from one group on 12 channels and photoemission from seven groups on silicon. Between channels, a change in the insulator's conduction edge over the channel's valence edge was 0.68 eV off (root mean square), where 0.5 was allowed and predicting no change gives 0.70. A change of insulator was 0.69 eV off for electrons, against 0.64, and 0.87 for holes, against 0.92. Without silica, both were about twice as far off as predicting no change. Against internal photoemission, the conduction edges of insulators other than silica lay 0.5 eV too low on silicon, on average, and 0.5 eV too high on germanium. Barriers for holes were 0.7 eV too high on average, and Al₂O₃'s and HfO₂'s on silicon 0.9 to 2.3 eV too high. Nine of the alloy channels weren't compared, SiGe among them. The channel's gap, which the barrier for electrons subtracts, is unchecked, as are the density, the permittivity and the bonds.", "properties": {}}, "caveats": ["The potential feels no long-range field, and it sets where the ions near the interface end up, and so the interface's dipole. Melting eight pairs again in r²SCAN moved their mean barriers by up to 0.7 eV, and the standard errors leave that out.", "A stack has a gap if r²SCAN gives it over 0.3 eV at its one k-point. The others are averaged in, and the mean is unsound if they are the majority.", "By our own rule, a cell is partly crystallised if its cations' strongest Bragg peak is over half a perfect crystal's. Glassy ones have 0.15 to 0.4 of it, and some lie between.", "The hybrid's gaps of these glasses can miss those of real films by about 2 eV either way. Silica's is 9.9 eV against a measured 8.9 (Afanas'ev and Stesmans, 2000)."], "against_photoemission": "This very pair wasn't compared. In the check's Al₂O₃ on InP, the insulator's conduction edge over the channel's valence edge is within 0.1 eV of one group's measured value, and the barrier for holes is 1.08 eV above what follows from that group's gap of the insulator. This design may miss by another amount.", "this_stack": {"electron_barrier_ev": 3.001, "hole_barrier_ev": 2.827, "r2scan_gap_at_one_k_point_ev": 1.759}, "mean_of_all_stacks": {"electron_barrier_ev": 2.819, "hole_barrier_ev": 3.008, "percent_with_a_gap": 100.0}, "partly_crystallised": false, "strongest_bragg_peak_of_the_cations": 0.152, "mean_atom_of_the_channel_faces": {"bonds_to_insulator_anions": 2.25, "bonds_to_insulator_cations": 0.625, "bonds_along_the_face": 0.0, "share_with_under_four_bonds": 0.0}, "largest_force_left_ev_angstrom": 0.041, "quench_ps": 13.8, "structure_from_learned_potential": {"lattice_angstrom": [[11.81, 0.0, 0.0], [0.0, 11.81, 0.0], [0.0, 0.0, 32.466]], "sites_fractional": [["In", 0.9803, 0.98, 0.4376], ["In", 0.2697, 0.2562, 0.4608], ["In", 0.0111, 0.5086, 0.4495], ["In", 0.2339, 0.7465, 0.444], ["In", 0.4749, 0.9764, 0.4643], ["In", 0.7336, 0.2196, 0.4669], ["In", 0.5222, 0.5121, 0.4428], ["In", 0.7572, 0.7529, 0.4484], ["P", 0.1376, 0.3707, 0.4117], ["P", 0.3731, 0.119, 0.4128], ["P", 0.1225, 0.8732, 0.3985], ["P", 0.374, 0.6254, 0.4048], ["P", 0.6349, 0.3576, 0.4115], ["P", 0.8629, 0.1344, 0.41], ["P", 0.6179, 0.8818, 0.4114], ["P", 0.8767, 0.6197, 0.4053], ["In", 0.0024, 0.2527, 0.3652], ["In", 0.2555, 0.007, 0.3623], ["In", 0.9934, 0.7426, 0.3598], ["In", 0.2491, 0.4968, 0.3624], ["In", 0.4978, 0.2448, 0.3659], ["In", 0.7433, 0.0002, 0.3641], ["In", 0.5037, 0.7556, 0.3634], ["In", 0.7473, 0.4932, 0.364], ["P", 0.125, 0.125, 0.3183], ["P", 0.375, 0.375, 0.3183], ["P", 0.125, 0.625, 0.3183], ["P", 0.375, 0.875, 0.3183], ["P", 0.625, 0.125, 0.3183], ["P", 0.875, 0.375, 0.3183], ["P", 0.625, 0.625, 0.3183], ["P", 0.875, 0.875, 0.3183], ["In", 0.0, 0.0, 0.2728], ["In", 0.25, 0.25, 0.2728], ["In", 0.0, 0.5, 0.2728], ["In", 0.25, 0.75, 0.2728], ["In", 0.5, 0.0, 0.2728], ["In", 0.75, 0.25, 0.2728], ["In", 0.5, 0.5, 0.2728], ["In", 0.75, 0.75, 0.2728], ["P", 0.125, 0.375, 0.2273], ["P", 0.375, 0.125, 0.2273], ["P", 0.125, 0.875, 0.2273], ["P", 0.375, 0.625, 0.2273], ["P", 0.625, 0.375, 0.2273], ["P", 0.875, 0.125, 0.2273], ["P", 0.625, 0.875, 0.2273], ["P", 0.875, 0.625, 0.2273], ["In", 0.0, 0.25, 0.1819], ["In", 0.25, 0.0, 0.1819], ["In", 0.0, 0.75, 0.1819], ["In", 0.25, 0.5, 0.1819], ["In", 0.5, 0.25, 0.1819], ["In", 0.75, 0.0, 0.1819], ["In", 0.5, 0.75, 0.1819], ["In", 0.75, 0.5, 0.1819], ["P", 0.125, 0.125, 0.1364], ["P", 0.375, 0.375, 0.1364], ["P", 0.125, 0.625, 0.1364], ["P", 0.375, 0.875, 0.1364], ["P", 0.625, 0.125, 0.1364], ["P", 0.875, 0.375, 0.1364], ["P", 0.625, 0.625, 0.1364], ["P", 0.875, 0.875, 0.1364], ["In", 0.0066, 0.9976, 0.0906], ["In", 0.2496, 0.2492, 0.0923], ["In", 0.0003, 0.5059, 0.0901], ["In", 0.2559, 0.7451, 0.0872], ["In", 0.4961, 0.0011, 0.0918], ["In", 0.7494, 0.255, 0.0918], ["In", 0.4993, 0.5087, 0.0896], ["In", 0.7529, 0.7474, 0.09], ["P", 0.14, 0.3844, 0.047], ["P", 0.3761, 0.1298, 0.0461], ["P", 0.1344, 0.8808, 0.0418], ["P", 0.399, 0.6393, 0.0378], ["P", 0.638, 0.3913, 0.0451], ["P", 0.884, 0.1346, 0.0489], ["P", 0.6217, 0.8744, 0.0478], ["P", 0.8878, 0.6396, 0.0436], ["In", 0.9987, 0.2701, 0.0059], ["In", 0.2826, 0.987, 0.9985], ["In", 0.9898, 0.7892, 0.993], ["In", 0.2929, 0.4813, 0.0035], ["In", 0.5079, 0.2598, 0.0068], ["In", 0.7391, 0.0177, 0.01], ["In", 0.5496, 0.7866, 0.9804], ["In", 0.7809, 0.4979, 0.9993], ["Al", 0.7, 0.9126, 0.7968], ["O", 0.471, 0.8763, 0.788], ["O", 0.9755, 0.3118, 0.7338], ["O", 0.0614, 0.3196, 0.5704], ["Al", 0.3085, 0.4354, 0.7571], ["O", 0.7072, 0.1693, 0.6991], ["O", 0.4206, 0.3092, 0.4959], ["O", 0.4803, 0.4402, 0.5736], ["O", 0.6997, 0.4899, 0.8637], ["O", 0.8344, 0.1568, 0.7681], ["O", 0.6874, 0.0395, 0.8276], ["O", 0.7755, 0.2374, 0.5263], ["Al", 0.7655, 0.254, 0.6604], ["O", 0.095, 0.8692, 0.7799], ["O", 0.463, 0.974, 0.7212], ["O", 0.6609, 0.5891, 0.7112], ["O", 0.9445, 0.4262, 0.4973], ["Al", 0.3671, 0.8044, 0.5202], ["Al", 0.3282, 0.1909, 0.6393], ["O", 0.4196, 0.655, 0.6098], ["O", 0.06, 0.8097, 0.6959], ["Al", 0.762, 0.1658, 0.818], ["Al", 0.9332, 0.5786, 0.6068], ["Al", 0.1339, 0.7314, 0.6566], ["O", 0.171, 0.4477, 0.7364], ["O", 0.2633, 0.5005, 0.9385], ["O", 0.1926, 0.9945, 0.558], ["Al", 0.4283, 0.3254, 0.695], ["Al", 0.1241, 0.328, 0.7056], ["O", 0.979, 0.935, 0.6373], ["Al", 0.7134, 0.7332, 0.717], ["O", 0.2517, 0.0608, 0.9412], ["Al", 0.5288, 0.5693, 0.5969], ["Al", 0.0906, 0.9135, 0.8978], ["Al", 0.1804, 0.8466, 0.5648], ["O", 0.2074, 0.8325, 0.9113], ["Al", 0.0368, 0.4122, 0.8605], ["O", 0.608, 0.1015, 0.8996], ["O", 0.5008, 0.7863, 0.5038], ["Al", 0.3259, 0.9105, 0.7823], ["O", 0.7403, 0.0753, 0.5948], ["O", 0.3043, 0.2752, 0.9015], ["Al", 0.9859, 0.3174, 0.6185], ["O", 0.8572, 0.6815, 0.5801], ["Al", 0.5306, 0.5654, 0.7403], ["Ta", 0.6339, 0.9522, 0.8862], ["Al", 0.7012, 0.201, 0.5699], ["Al", 0.6639, 0.9295, 0.6546], ["O", 0.9583, 0.5428, 0.728], ["O", 0.9225, 0.4046, 0.9771], ["O", 0.0004, 0.9105, 0.9393], ["O", 0.1324, 0.1835, 0.7324], ["O", 0.5968, 0.4837, 0.6349], ["Al", 0.9354, 0.4747, 0.9293], ["O", 0.0919, 0.0603, 0.8824], ["O", 0.8955, 0.2001, 0.6366], ["O", 0.8308, 0.8685, 0.9852], ["O", 0.2564, 0.4231, 0.5333], ["Al", 0.5439, 0.8533, 0.7393], ["O", 0.396, 0.8765, 0.9689], ["Al", 0.4012, 0.4362, 0.5276], ["O", 0.0233, 0.0061, 0.4993], ["Al", 0.4446, 0.5323, 0.828], ["O", 0.2956, 0.0539, 0.7803], ["O", 0.1235, 0.668, 0.776], ["Al", 0.8691, 0.4153, 0.7332], ["Al", 0.0051, 0.1521, 0.8513], ["O", 0.4692, 0.7021, 0.7309], ["O", 0.3848, 0.0555, 0.6177], ["O", 0.8155, 0.5619, 0.9392], ["O", 0.1172, 0.6367, 0.4751], ["O", 0.937, 0.9989, 0.7314], ["O", 0.7107, 0.3055, 0.9249], ["O", 0.8642, 0.1843, 0.8567], ["O", 0.2026, 0.7902, 0.6144], ["O", 0.0974, 0.2391, 0.9548], ["O", 0.5864, 0.1243, 0.4802], ["O", 0.0676, 0.5051, 0.9045], ["O", 0.0704, 0.3544, 0.6578], ["Al", 0.9822, 0.4313, 0.5475], ["Al", 0.3528, 0.845, 0.9183], ["O", 0.8062, 0.9227, 0.8883], ["O", 0.364, 0.8756, 0.569], ["Al", 0.353, 0.7529, 0.7032], ["O", 0.041, 0.4565, 0.811], ["O", 0.5646, 0.0363, 0.6611], ["O", 0.4396, 0.4805, 0.8823], ["O", 0.0284, 0.8386, 0.8553], ["O", 0.4722, 0.2024, 0.7228], ["Al", 0.4171, 0.9903, 0.6672], ["O", 0.042, 0.566, 0.5609], ["O", 0.2802, 0.2947, 0.6872], ["Al", 0.5491, 0.3383, 0.6059], ["O", 0.3883, 0.8425, 0.6605], ["O", 0.0225, 0.093, 0.8013], ["Al", 0.2019, 0.3013, 0.555], ["Al", 0.8753, 0.8218, 0.8548], ["O", 0.993, 0.1033, 0.5711], ["Al", 0.1459, 0.7653, 0.8228], ["O", 0.857, 0.9101, 0.5617], ["Al", 0.4727, 0.8124, 0.8365], ["O", 0.8552, 0.7614, 0.703], ["Ta", 0.8923, 0.0403, 0.6067], ["O", 0.7148, 0.7777, 0.512], ["O", 0.406, 0.0702, 0.5223], ["Al", 0.4755, 0.6215, 0.9001], ["Ta", 0.2956, 0.1594, 0.7392], ["O", 0.0854, 0.6766, 0.9569], ["O", 0.4562, 0.2852, 0.6438], ["O", 0.6964, 0.2996, 0.8292], ["O", 0.6199, 0.1431, 0.9854], ["Ta", 0.1852, 0.6361, 0.9157], ["O", 0.7991, 0.9783, 0.6735], ["O", 0.6005, 0.6503, 0.9258], ["O", 0.6271, 0.843, 0.8403], ["Al", 0.7625, 0.3445, 0.8778], ["Al", 0.1124, 0.6596, 0.5283], ["O", 0.2861, 0.828, 0.8249], ["O", 0.9032, 0.4325, 0.596], ["O", 0.7839, 0.3855, 0.6871], ["O", 0.4592, 0.8925, 0.8834], ["Al", 0.3381, 0.0335, 0.5684], ["O", 0.3305, 0.5234, 0.7973], ["O", 0.4685, 0.5513, 0.5035], ["O", 0.5594, 0.5097, 0.7919], ["O", 0.2303, 0.6785, 0.6921], ["O", 0.6695, 0.7886, 0.7642], ["Al", 0.5815, 0.6645, 0.5103], ["Ta", 0.7431, 0.778, 0.568], ["Al", 0.9309, 0.895, 0.6876], ["O", 0.6229, 0.824, 0.69], ["O", 0.9007, 0.398, 0.884], ["Al", 0.6899, 0.1675, 0.9382], ["O", 0.3158, 0.8782, 0.4768], ["O", 0.0534, 0.7987, 0.5407], ["O", 0.7813, 0.4487, 0.772], ["O", 0.5545, 0.23, 0.5628], ["O", 0.6915, 0.2899, 0.6155], ["O", 0.635, 0.8921, 0.9391], ["O", 0.3573, 0.69, 0.9208], ["Al", 0.9891, 0.1767, 0.7565], ["Al", 0.4942, 0.1884, 0.5161], ["Al", 0.3641, 0.3981, 0.92], ["O", 0.0905, 0.2686, 0.8664], ["Al", 0.0987, 0.0891, 0.5333], ["O", 0.6497, 0.6163, 0.465], ["Ta", 0.1821, 0.1812, 0.9138], ["O", 0.0259, 0.6375, 0.6452], ["Al", 0.358, 0.7824, 0.6127], ["Al", 0.9284, 0.6363, 0.6874], ["O", 0.4757, 0.6676, 0.848], ["Al", 0.7917, 0.0643, 0.7251], ["O", 0.2803, 0.8419, 0.7376], ["Al", 0.7315, 0.6092, 0.897], ["O", 0.3182, 0.292, 0.769], ["Al", 0.9778, 0.9545, 0.784], ["O", 0.4349, 0.4568, 0.7213], ["O", 0.8176, 0.6966, 0.8688], ["Al", 0.0741, 0.5292, 0.7672], ["O", 0.1755, 0.2026, 0.5125], ["O", 0.8078, 0.0801, 0.951], ["O", 0.4149, 0.3734, 0.9707], ["O", 0.8965, 0.8497, 0.4703], ["Al", 0.9483, 0.8864, 0.5191], ["O", 0.2476, 0.725, 0.5362], ["O", 0.271, 0.216, 0.5901], ["O", 0.6684, 0.001, 0.7474], ["O", 0.1679, 0.6557, 0.8601], ["Al", 0.6872, 0.4441, 0.8109], ["Al", 0.7107, 0.5065, 0.6677], ["O", 0.3065, 0.0888, 0.6834], ["Al", 0.5717, 0.0903, 0.7137], ["O", 0.8271, 0.5843, 0.6519], ["Al", 0.8567, 0.9446, 0.9392], ["Al", 0.1455, 0.7779, 0.7395], ["O", 0.8539, 0.8893, 0.8046], ["O", 0.665, 0.8546, 0.6087], ["O", 0.6224, 0.6465, 0.564]]}, "structure_after_r2scan": {"lattice_angstrom": [[11.81, 0.0, 0.0], [0.0, 11.81, 0.0], [0.0, 0.0, 32.466]], "sites_fractional": [["In", 0.9707, 0.9725, 0.4393], ["In", 0.2597, 0.2446, 0.4615], ["In", 0.0019, 0.4984, 0.4508], ["In", 0.2228, 0.7383, 0.4465], ["In", 0.4659, 0.9688, 0.4661], ["In", 0.7249, 0.2123, 0.4695], ["In", 0.5108, 0.5055, 0.4438], ["In", 0.7475, 0.7445, 0.4495], ["P", 0.1334, 0.3657, 0.4124], ["P", 0.368, 0.1115, 0.4136], ["P", 0.1165, 0.8687, 0.4002], ["P", 0.3664, 0.6229, 0.4058], ["P", 0.6286, 0.3525, 0.4133], ["P", 0.8571, 0.1308, 0.4116], ["P", 0.6121, 0.8781, 0.4128], ["P", 0.8708, 0.6139, 0.4062], ["In", 0.9982, 0.2483, 0.3657], ["In", 0.25, 0.0011, 0.3628], ["In", 0.9887, 0.7378, 0.3605], ["In", 0.2449, 0.493, 0.3627], ["In", 0.4933, 0.24, 0.3666], ["In", 0.7393, 0.9966, 0.3649], ["In", 0.4995, 0.7516, 0.3641], ["In", 0.7416, 0.4878, 0.3646], ["P", 0.125, 0.125, 0.3183], ["P", 0.375, 0.375, 0.3183], ["P", 0.125, 0.625, 0.3183], ["P", 0.375, 0.875, 0.3183], ["P", 0.625, 0.125, 0.3183], ["P", 0.875, 0.375, 0.3183], ["P", 0.625, 0.625, 0.3183], ["P", 0.875, 0.875, 0.3183], ["In", 0.0, 0.0, 0.2728], ["In", 0.25, 0.25, 0.2728], ["In", 0.0, 0.5, 0.2728], ["In", 0.25, 0.75, 0.2728], ["In", 0.5, 0.0, 0.2728], ["In", 0.75, 0.25, 0.2728], ["In", 0.5, 0.5, 0.2728], ["In", 0.75, 0.75, 0.2728], ["P", 0.125, 0.375, 0.2273], ["P", 0.375, 0.125, 0.2273], ["P", 0.125, 0.875, 0.2273], ["P", 0.375, 0.625, 0.2273], ["P", 0.625, 0.375, 0.2273], ["P", 0.875, 0.125, 0.2273], ["P", 0.625, 0.875, 0.2273], ["P", 0.875, 0.625, 0.2273], ["In", 0.0, 0.25, 0.1819], ["In", 0.25, 0.0, 0.1819], ["In", 0.0, 0.75, 0.1819], ["In", 0.25, 0.5, 0.1819], ["In", 0.5, 0.25, 0.1819], ["In", 0.75, 0.0, 0.1819], ["In", 0.5, 0.75, 0.1819], ["In", 0.75, 0.5, 0.1819], ["P", 0.125, 0.125, 0.1364], ["P", 0.375, 0.375, 0.1364], ["P", 0.125, 0.625, 0.1364], ["P", 0.375, 0.875, 0.1364], ["P", 0.625, 0.125, 0.1364], ["P", 0.875, 0.375, 0.1364], ["P", 0.625, 0.625, 0.1364], ["P", 0.875, 0.875, 0.1364], ["In", 0.006, 0.9967, 0.0911], ["In", 0.2482, 0.2502, 0.0926], ["In", 0.9994, 0.5054, 0.0903], ["In", 0.2548, 0.7466, 0.0873], ["In", 0.4939, 0.0029, 0.0921], ["In", 0.7498, 0.2535, 0.092], ["In", 0.4993, 0.5078, 0.0899], ["In", 0.7526, 0.7468, 0.0906], ["P", 0.1376, 0.3835, 0.0469], ["P", 0.3718, 0.1291, 0.0461], ["P", 0.1292, 0.878, 0.042], ["P", 0.3974, 0.6377, 0.0378], ["P", 0.6351, 0.3878, 0.0457], ["P", 0.8823, 0.1312, 0.0492], ["P", 0.6174, 0.8723, 0.0501], ["P", 0.883, 0.6348, 0.0437], ["In", 0.9983, 0.2651, 0.0064], ["In", 0.2746, 0.9874, 0.9992], ["In", 0.9841, 0.7819, 0.9941], ["In", 0.2908, 0.4787, 0.0036], ["In", 0.506, 0.2567, 0.007], ["In", 0.736, 0.012, 0.0118], ["In", 0.5338, 0.7807, 0.9857], ["In", 0.776, 0.4918, 0.9997], ["Al", 0.6882, 0.8989, 0.8007], ["O", 0.4569, 0.8723, 0.7899], ["O", 0.96, 0.3005, 0.7358], ["O", 0.0491, 0.308, 0.5718], ["Al", 0.2922, 0.4229, 0.7593], ["O", 0.6918, 0.1587, 0.7015], ["O", 0.4083, 0.3021, 0.4971], ["O", 0.4674, 0.4323, 0.5749], ["O", 0.6885, 0.4789, 0.8648], ["O", 0.8211, 0.1425, 0.7699], ["O", 0.6758, 0.0271, 0.8299], ["O", 0.7636, 0.2256, 0.5297], ["Al", 0.7504, 0.2431, 0.6627], ["O", 0.0812, 0.8549, 0.7812], ["O", 0.4437, 0.9718, 0.7232], ["O", 0.6435, 0.5779, 0.713], ["O", 0.9333, 0.4127, 0.4978], ["Al", 0.356, 0.7978, 0.5226], ["Al", 0.3124, 0.1796, 0.6402], ["O", 0.4064, 0.6479, 0.611], ["O", 0.0389, 0.7902, 0.6979], ["Al", 0.7524, 0.1523, 0.8207], ["Al", 0.9188, 0.565, 0.6087], ["Al", 0.1187, 0.7177, 0.6578], ["O", 0.1556, 0.4348, 0.7379], ["O", 0.2551, 0.4913, 0.9394], ["O", 0.1759, 0.9875, 0.5594], ["Al", 0.4091, 0.318, 0.6949], ["Al", 0.1087, 0.3157, 0.7065], ["O", 0.9596, 0.9214, 0.6394], ["Al", 0.693, 0.7221, 0.7192], ["O", 0.2485, 0.0454, 0.9392], ["Al", 0.5147, 0.5605, 0.5987], ["Al", 0.0829, 0.9021, 0.8987], ["Al", 0.1699, 0.8389, 0.5661], ["O", 0.1966, 0.8187, 0.9135], ["Al", 0.0261, 0.399, 0.8614], ["O", 0.5986, 0.0889, 0.9021], ["O", 0.4925, 0.7818, 0.5087], ["Al", 0.3108, 0.9021, 0.7833], ["O", 0.7234, 0.0626, 0.5973], ["O", 0.299, 0.2652, 0.9028], ["Al", 0.9699, 0.304, 0.6194], ["O", 0.8447, 0.6703, 0.5825], ["Al", 0.5131, 0.5539, 0.742], ["Ta", 0.6197, 0.9383, 0.8893], ["Al", 0.6857, 0.1894, 0.5725], ["Al", 0.6477, 0.9185, 0.6566], ["O", 0.9436, 0.5321, 0.7297], ["O", 0.9179, 0.3976, 0.9782], ["O", 0.993, 0.9019, 0.9403], ["O", 0.1169, 0.1716, 0.7329], ["O", 0.5817, 0.4739, 0.6367], ["Al", 0.9279, 0.4647, 0.9298], ["O", 0.0863, 0.047, 0.8824], ["O", 0.8784, 0.1886, 0.6384], ["O", 0.825, 0.8626, 0.9874], ["O", 0.2448, 0.414, 0.5364], ["Al", 0.5353, 0.8589, 0.7423], ["O", 0.3828, 0.869, 0.9722], ["Al", 0.3886, 0.4293, 0.5287], ["O", 0.0062, 0.9997, 0.5014], ["Al", 0.4298, 0.5235, 0.8294], ["O", 0.2759, 0.0444, 0.7825], ["O", 0.1122, 0.6543, 0.7775], ["Al", 0.8543, 0.4046, 0.7348], ["Al", 0.9983, 0.1377, 0.8519], ["O", 0.4519, 0.6888, 0.7339], ["O", 0.3726, 0.0456, 0.6191], ["O", 0.8078, 0.5516, 0.9395], ["O", 0.1047, 0.6281, 0.4766], ["O", 0.9195, 0.9823, 0.7333], ["O", 0.6995, 0.2962, 0.9269], ["O", 0.8576, 0.1651, 0.8582], ["O", 0.1868, 0.7785, 0.6159], ["O", 0.098, 0.2227, 0.9565], ["O", 0.5763, 0.1168, 0.4825], ["O", 0.0593, 0.493, 0.9048], ["O", 0.0518, 0.3416, 0.6593], ["Al", 0.9693, 0.4197, 0.5483], ["Al", 0.3409, 0.8365, 0.9217], ["O", 0.7931, 0.9052, 0.8913], ["O", 0.3432, 0.8687, 0.5712], ["Al", 0.3401, 0.7427, 0.7054], ["O", 0.0264, 0.4437, 0.812], ["O", 0.5491, 0.0255, 0.663], ["O", 0.4293, 0.4724, 0.8832], ["O", 0.0187, 0.8254, 0.8573], ["O", 0.4555, 0.1961, 0.7227], ["Al", 0.4007, 0.9813, 0.6686], ["O", 0.0272, 0.5553, 0.5616], ["O", 0.2626, 0.2836, 0.6876], ["Al", 0.5343, 0.3298, 0.6072], ["O", 0.3727, 0.8332, 0.6626], ["O", 0.012, 0.0798, 0.8016], ["Al", 0.1891, 0.2905, 0.5557], ["Al", 0.866, 0.809, 0.8568], ["O", 0.9784, 0.0937, 0.574], ["Al", 0.1348, 0.7529, 0.8236], ["O", 0.8431, 0.9, 0.5631], ["Al", 0.4525, 0.805, 0.838], ["O", 0.8339, 0.7491, 0.7038], ["Ta", 0.876, 0.0273, 0.6083], ["O", 0.7072, 0.765, 0.5136], ["O", 0.3913, 0.0641, 0.5239], ["Al", 0.4661, 0.6138, 0.901], ["Ta", 0.2815, 0.1462, 0.74], ["O", 0.0762, 0.6648, 0.9582], ["O", 0.4372, 0.2772, 0.6439], ["O", 0.6882, 0.2873, 0.8316], ["O", 0.6161, 0.1359, 0.9875], ["Ta", 0.1765, 0.6267, 0.9167], ["O", 0.7812, 0.9669, 0.6763], ["O", 0.5931, 0.6387, 0.9251], ["O", 0.611, 0.8314, 0.8431], ["Al", 0.7491, 0.3387, 0.8799], ["Al", 0.0995, 0.6507, 0.5299], ["O", 0.2751, 0.8184, 0.8262], ["O", 0.889, 0.4199, 0.5965], ["O", 0.7671, 0.3743, 0.6894], ["O", 0.4445, 0.8831, 0.8858], ["Al", 0.3185, 0.0351, 0.5701], ["O", 0.3141, 0.5091, 0.7998], ["O", 0.4556, 0.5447, 0.5045], ["O", 0.5444, 0.4976, 0.7936], ["O", 0.2155, 0.6697, 0.6942], ["O", 0.6554, 0.7807, 0.7666], ["Al", 0.5705, 0.6572, 0.5118], ["Ta", 0.7303, 0.7651, 0.5699], ["Al", 0.9113, 0.881, 0.6895], ["O", 0.6037, 0.8161, 0.6929], ["O", 0.8907, 0.3841, 0.8857], ["Al", 0.6829, 0.1569, 0.9394], ["O", 0.3084, 0.8695, 0.4783], ["O", 0.0418, 0.7902, 0.5422], ["O", 0.7666, 0.4383, 0.7735], ["O", 0.5404, 0.2221, 0.5643], ["O", 0.6744, 0.2775, 0.6182], ["O", 0.6187, 0.8803, 0.9426], ["O", 0.3493, 0.6812, 0.9237], ["Al", 0.9751, 0.1654, 0.7578], ["Al", 0.4812, 0.1809, 0.5173], ["Al", 0.3566, 0.3897, 0.9209], ["O", 0.0819, 0.2558, 0.8674], ["Al", 0.082, 0.0826, 0.5351], ["O", 0.6365, 0.6107, 0.4659], ["Ta", 0.1775, 0.1692, 0.9134], ["O", 0.0123, 0.6224, 0.6467], ["Al", 0.3421, 0.7742, 0.6146], ["Al", 0.9145, 0.6272, 0.6892], ["O", 0.4587, 0.6595, 0.8489], ["Al", 0.7747, 0.0513, 0.7273], ["O", 0.2649, 0.8324, 0.739], ["Al", 0.7216, 0.5988, 0.8975], ["O", 0.3004, 0.2788, 0.7701], ["Al", 0.9649, 0.9414, 0.7852], ["O", 0.4168, 0.4455, 0.7233], ["O", 0.8105, 0.6818, 0.8688], ["Al", 0.0593, 0.517, 0.7685], ["O", 0.1611, 0.1938, 0.513], ["O", 0.8011, 0.0709, 0.9517], ["O", 0.4108, 0.3695, 0.9714], ["O", 0.8868, 0.8411, 0.4712], ["Al", 0.9353, 0.8769, 0.5206], ["O", 0.2357, 0.7157, 0.5367], ["O", 0.257, 0.1969, 0.5894], ["O", 0.648, 0.99, 0.7493], ["O", 0.1607, 0.6449, 0.8612], ["Al", 0.673, 0.4315, 0.8123], ["Al", 0.6957, 0.496, 0.6698], ["O", 0.2873, 0.0783, 0.6837], ["Al", 0.5555, 0.0851, 0.7145], ["O", 0.8138, 0.5707, 0.6539], ["Al", 0.8495, 0.9355, 0.9406], ["Al", 0.1318, 0.7634, 0.7403], ["O", 0.8424, 0.8778, 0.8075], ["O", 0.6548, 0.8398, 0.6119], ["O", 0.6099, 0.6354, 0.5657]]}, "definitions": "The barrier for holes is the channel's valence edge less the insulator's, and that for electrons is the insulator's conduction edge less the channel's. By our own rule, the glass's valence edge passes over one filled level for every 20 anions, which in oxides usually puts it 0.2 to 0.7 eV under the highest, and with nitrogen can put it further. Its conduction edge passes over up to as many empty levels that are spread over fewer than ten atoms.", "run_times": ["r²SCAN and HSE06 on the channel's crystal in our DFT code (8 atoms): 28 s on 16 vCPUs (AMD EPYC).", "melt, quench and vibrations of the glass with PET-MAD, 6 runs (120 atoms): 1,662 to 2,682 s each on 4 vCPUs (AMD EPYC).", "r²SCAN relaxation of the glass in our DFT code, 6 runs (120 atoms): 97 to 299 s each on 16 vCPUs (AMD EPYC, Intel Xeon).", "levels of the glass in our DFT code, once with HSE06 and twice with dielectric-dependent PBE0, 6 runs (120 atoms): 149 to 371 s each on 16 vCPUs (AMD EPYC, Intel Xeon).", "melt and quench of the insulator on the channel with PET-MAD, 10 runs (266 atoms): 840 to 1,699 s each on 16 vCPUs (AMD EPYC, Intel Xeon).", "r²SCAN relaxation of the stack in our DFT code, 10 runs (266 atoms): 179 to 318 s each on 16 vCPUs (AMD EPYC, Intel Xeon)."]}